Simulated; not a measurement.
{"formula": "Ca2Cu3AuAs4", "space_group": "P-4m2", "property": "Bader charges", "method": {"name": "r²SCAN, with Bader's analysis of the density", "program": "our DFT code", "known_error": "In our tests on over 100 crystals, our DFT code's and VASP's mean charges of an element differed by 0.01 e in the median, and by about 0.3 e at most, in perchlorates, where our DFT code's match a calculation with all the electrons."}, "notes": ["Sites are numbered by element in the order of the structure's list, and are given only where an element's atoms differ by 0.05 e or more.", "A Bader charge is not an oxidation state: in a salt it's usually smaller, and in an alloy it also counts how the atoms share the space.", "Our own script averages the atoms' charges, and gives any maximum of the density on a bond between two like atoms of a non-metal or metalloid to those atoms.", "Electrons between the atoms, as in an electride, count as an atom's unless the density has a maximum there.", "The values leave out spin–orbit coupling."], "values": {"mean_charges_e": {"Ca": 1.46, "Cu": 0.07, "Au": -0.51, "As": -0.65}, "charges_of_unlike_sites_e": {"Cu1": 0.22, "Cu2": 0.0, "As1": -0.52, "As2": -0.52, "As3": -0.79}, "mean_basin_volumes_Å3": {"Ca": 13.9, "Cu": 14.4, "Au": 22.4, "As": 22.7}}, "structure": {"cell": {"a": 4.223, "c": 10.336}, "sites": [["Ca", "2g", 0, 0.5, 0.2468], ["Cu", "1a", 0, 0, 0], ["Cu", "2g", 0, 0.5, 0.6257], ["Au", "1b", 0.5, 0.5, 0], ["As", "1c", 0.5, 0.5, 0.5], ["As", "1d", 0, 0, 0.5], ["As", "2g", 0, 0.5, 0.8531]], "relaxed_in": "r²SCAN", "starting_structure": "a calculated one from the Alexandria database"}, "ground_state": {"method": "r²SCAN", "program": "our DFT code", "energy_above_hull_meV_per_atom": 55, "magnetic_order": "none"}, "run_times": {"this_property": ["Our DFT code, r²SCAN single point with Bader charges (10 atoms, 486 k-points): 51 s on 4 vCPUs (AMD EPYC)."]}}